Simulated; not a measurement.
{"material": "amorphous Hf₀.₆Mg₀.₄O₁.₆ on GaN", "family": "amorphous insulators on GaN and silicon carbide", "design": {"channel": "GaN", "host": "Hf", "guest": "Mg", "share": 0.4, "nitrogen": 0}, "what": "band alignment of amorphous Hf₀.₆Mg₀.₄O₁.₆ on GaN(0001)", "method": "The line-up is the mean of 10 stacks in r²SCAN, and the insulator's edges are the median of 6 vibrating cells in dielectric-dependent PBE0. All were quenched with the learned potential PET-MAD. The channel's edges are HSE06's, with spin–orbit coupling. The code is our DFT code, but for the channel's lattice and spin–orbit shift and the permittivity, which are VASP's. The interfaces are abrupt, with no interlayer. A stack has a gap if r²SCAN gives it over 0.3 eV at its one k-point. The others are averaged in, and the barriers are unsound if they are the majority. The optical permittivity is from r²SCAN in VASP.", "check_against_measurements": {"summary": "Barriers for holes were compared with 18 photoemission values from three groups, mostly of simple oxides on GaN. A change of insulator within one group's values was 0.63 eV off, against 1.03 eV for predicting no change, but among the metal oxides alone it was hardly better than predicting no change. Barriers for electrons failed the same check (1.6 eV off, no better than no change), and oxynitrides, the interface's own dipole and the other properties are unchecked.", "properties": {"barrier for holes": {"bar": "missed, with an error in a change of 0.63 eV, where 0.5 was allowed and predicting no change gives 1.03", "least_change_taken_as_resolved": "0.65 eV"}}, "failed": {"barrier for electrons": "an error in a change of 1.63 eV, against a bar of 0.50 and 1.60 for predicting no change"}}, "known_limit": "Against 12 measured cases on GaN and SiC, ten of this method's conduction edges were within about 0.8 eV, as often high as low. MgO's was about 3 eV too low, and that of an oxide of Al and Ti 1.5 eV too high. So a change in the barrier for electrons between insulators was no better than predicting none.", "caveats": ["By our own rule, a cell is partly crystallised if its cations' strongest Bragg peak is over half a perfect crystal's. Glassy ones have 0.15 to 0.4 of it, and some lie between.", "The hybrid's gaps of these glasses can miss those of real films by about 2 eV either way. Silica's is 9.9 eV against a measured 8.9 (Afanas'ev and Stesmans, 2000), and MgO's barriers on GaN are 2.3 eV for holes and 0.1 for electrons, against a measured 1.2 and 2.8 (Supardan and colleagues, 2019)."], "against_photoemission": "This very pair wasn't compared. In the check's HfO₂ on GaN, the barrier for holes is 0.31 eV above the median of 2 series of measurements (whose values span 1.3 eV). This design may miss by another amount.", "percent_of_stacks_with_a_gap": 100.0, "channel_gap_ev": 3.154, "values": {"electron_barrier_ev": 1.789, "hole_barrier_ev": 1.296, "insulator_gap_ev": 6.239, "density_g_cm3": 7.271, "optical_permittivity": 3.674}, "standard_errors_of_sampling": {"electron_barrier_ev": 0.099, "hole_barrier_ev": 0.088, "insulator_gap_ev": 0.046, "density_g_cm3": 0.104, "optical_permittivity": 0.044}, "partly_crystallised_but_counted_with_the_rest": {"stacks": "0 of 10", "cells_of_the_glass": "0 of 6"}, "definitions": "The barrier for holes is the channel's valence edge less the insulator's, and that for electrons is the insulator's conduction edge less the channel's. By our own rule, the glass's valence edge passes over one filled level for every 20 anions, which in oxides usually puts it 0.2 to 0.7 eV under the highest, and with nitrogen can put it further. Its conduction edge passes over up to as many empty levels that are spread over fewer than ten atoms.", "run_times": ["r²SCAN and HSE06 on the channel's crystal in our DFT code (4 atoms): 11 s on 16 vCPUs (Intel Xeon).", "melt, quench and vibrations of the glass with PET-MAD, 6 runs (104 atoms): 1,534 to 2,556 s each on 4 vCPUs (AMD EPYC).", "r²SCAN relaxation of the glass in our DFT code, 6 runs (104 atoms): 89 to 651 s each on 16 vCPUs (AMD EPYC, Intel Xeon).", "levels of the glass in our DFT code, once with HSE06 and twice with dielectric-dependent PBE0, 6 runs (104 atoms): 507 to 1,567 s each on 16 vCPUs (AMD EPYC, Intel Xeon).", "melt and quench of the insulator on the channel with PET-MAD, 10 runs (294 atoms): 1,139 to 3,382 s each on 16 vCPUs (AMD EPYC).", "r²SCAN relaxation of the stack in our DFT code, 10 runs (384 atoms): 464 to 946 s each on 16 vCPUs (AMD EPYC, Intel Xeon)."]}